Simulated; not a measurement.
{"material": "amorphous Fe₇₅B₁₈Ta₇", "nominal_atomic_percent": {"B": 18.0, "Fe": 75.0, "Ta": 7.0}, "how_its_cells_were_made": "The learned potential PET-OMat-S 1.0 cooled 4 melts of about 100 atoms (starting temperature 2500 to 2600 K) at 69 to 72 K/ps, with its pressure corrected to DFT's, to 45% of their starting temperature, and then to 300 K in a few ps. VASP, in r²SCAN at one k-point, with collinear spin from a ferromagnetic start, then relaxed each glass's atoms and volume at 0 K. So fast a quench leaves more disorder than a real glass has, and the composition may really crystallise or unmix.", "cell": "Number 4 of 4. One cell's values scatter about the glass's.", "atoms_in_the_cell": {"B": 19, "Fe": 77, "Ta": 7}, "structure": {"method": "A learned potential's quench, relaxed in r²SCAN by VASP.", "cubic_cell_side_angstrom": 10.441, "positions_angstrom": {"B": [[1.72, 9.45, 5.59], [0.43, 2.98, 4.32], [5.26, 4.35, 8.38], [0.87, 6.62, 0.03], [9.77, 9.44, 0.34], [7.62, 0.57, 2.56], [4.15, 1.61, 2.87], [10.25, 0.78, 7.8], [6.05, 5.13, 5.18], [1.85, 8.75, 2.4], [4.89, 6.16, 6.09], [4.76, 10.35, 2.34], [9.29, 3.32, 1.63], [4.59, 1.25, 9.94], [1.79, 3.95, 1.62], [7.18, 9.42, 3.62], [6.67, 6.51, 1.02], [0.38, 3.45, 2.56], [2.02, 6.28, 4.62]], "Fe": [[8.04, 0.94, 7.12], [5.58, 8.01, 6.79], [10.39, 7.95, 9.14], [9.28, 4.42, 3.55], [8.29, 7.07, 2.81], [0.75, 0.04, 1.77], [0.09, 6.62, 3.8], [3.78, 3.62, 2.11], [6.74, 3.04, 7.95], [8.94, 1.08, 0.81], [5.21, 3.15, 9.98], [8.48, 5.99, 5.44], [4.56, 6.23, 8.16], [0.63, 5.33, 7.98], [5.05, 8.91, 4.03], [1.8, 4.48, 3.73], [5.87, 1.62, 6.12], [5.4, 3.35, 3.85], [4.02, 5.11, 0.01], [6.51, 7.22, 4.77], [7.53, 2.71, 2.63], [3.81, 8.64, 1.97], [0.16, 7.87, 1.57], [8.19, 5.07, 1.36], [9.13, 2.06, 8.97], [2.62, 8.11, 4.16], [4.62, 7.3, 0.17], [3.72, 2.0, 4.94], [7.71, 3.12, 0.09], [2.0, 2.16, 2.88], [0.07, 5.36, 1.61], [8.8, 6.38, 8.22], [3.22, 7.62, 6.33], [6.94, 5.19, 3.38], [0.92, 0.91, 4.67], [4.01, 8.58, 8.57], [6.73, 9.76, 5.67], [5.68, 1.61, 1.38], [5.93, 4.32, 1.45], [7.51, 9.78, 0.31], [1.95, 3.11, 5.89], [3.12, 0.66, 1.18], [4.12, 2.14, 7.85], [1.79, 0.89, 6.87], [4.8, 3.95, 6.35], [10.03, 9.88, 6.27], [2.57, 5.38, 6.39], [2.87, 2.63, 10.38], [3.98, 5.45, 4.32], [0.02, 4.66, 5.71], [8.92, 9.44, 2.33], [6.78, 1.21, 9.52], [1.64, 9.17, 7.79], [3.06, 0.33, 8.97], [8.06, 8.27, 7.01], [5.96, 10.1, 8.05], [8.74, 8.42, 4.75], [6.38, 8.47, 1.87], [9.75, 1.72, 3.05], [0.68, 0.44, 9.72], [0.42, 9.11, 3.91], [8.65, 7.34, 0.33], [8.93, 9.85, 8.82], [2.96, 10.38, 3.65], [6.72, 5.55, 7.17], [8.44, 0.53, 4.59], [5.08, 6.6, 2.54], [1.7, 4.8, 10.2], [0.49, 2.53, 0.62], [8.86, 3.98, 7.56], [4.95, 9.76, 0.1], [9.95, 2.16, 6.13], [9.64, 4.64, 9.83], [6.84, 5.26, 9.63], [5.87, 0.81, 3.85], [3.1, 4.26, 8.32], [2.29, 6.8, 8.74]], "Ta": [[6.61, 7.82, 9.22], [2.46, 6.36, 2.0], [7.65, 3.26, 5.3], [0.52, 7.38, 6.24], [2.12, 8.75, 0.06], [3.96, 10.1, 6.23], [1.01, 2.83, 8.4]]}}, "density": {"method": "The volume that VASP's r²SCAN gave after the learned potential's quench.", "known_error": "Against 31 measured amorphous metals it was 3% high on average, and its root-mean-square error in a change was 9%.", "g_per_cm3": 8.42}}